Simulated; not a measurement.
{"material": "amorphous Si₆₀B₃₂Zr₈ oxide", "family": "silicate glasses and oxynitrides", "design": {"base": "Si", "second": "B", "second_percent": 32, "third": "Zr", "third_percent": 8, "fourth": null, "fourth_percent": 0, "nitrogen": 0}, "nominal_atomic_percent": {"B": 11.27, "O": 64.79, "Si": 21.13, "Zr": 2.82}, "method": "One cell of this glass, which learned potentials quenched from the melt and DFT then relaxed. One cell's values scatter about the glass's. Springs kept the hot anions from pairing. So fast a quench leaves more disorder than a real glass has, and the composition may really crystallise or unmix. VASP then calculated the cells in r²SCAN+rVV10 at one k-point, without spin. A learned potential proposes how the ions follow a strain or a field, and directions in which it slides are pinned. That can leave one cell's modulus a fifth too high. The moduli are Voigt's averages, an upper bound. Neighbours are counted within 1.32 times the cation's usual distance to its three nearest anions, and their means are over the cations. The mean bond length averages each kind of bond's median. The formation energy is from the elements' crystals and molecules, with no correction. The electrons' responses are plain r²SCAN's. The spectrum is of independent electrons on a finer mesh, with the empty bands raised by HSE06's shift. Tauc's line is fitted where α is 30,000 to 100,000 per cm, and no gap is given where it ends well below the cells' lowest transitions. The index is at 633 nm, from ε∞ in a finite field, with that spectrum's dispersion.", "check_against_measurements": {"summary": "Against measurements on dense films and bulk glasses of oxides and oxynitrides, this method's mean error, and its root-mean-square error in a change, were: density 1% low and 5% (45 cases); Young's modulus 18% low and 21% (29 cases); index 1% high and 3% (34 cases); dielectric constant κ 3% low and 37% (76 cases); Tauc gap 13% low and 23% (31 cases, and 1 with no value). Over amorphous materials of all sorts, they were 1% high and 2% for 50 bond lengths, and 1% high and 13% for 53 coordination numbers. No formation energy or thermal conductivity was compared.", "properties": {"density": {"bar": "met", "least_change_taken_as_resolved": "12%"}, "Young's modulus": {"bar": "missed, with an error in a change of 21% (23% among films), against a bar of 11% and 64% for predicting no change", "least_change_taken_as_resolved": "26%"}, "refractive index": {"bar": "missed, with an error in a change of 4.1% among films, against a bar of 3.5% and 19% for predicting no change", "least_change_taken_as_resolved": "7%"}, "dielectric constant κ": {"bar": "missed, with an error in a change of 37% (45% among films), against a bar of 15% and 90% for predicting no change", "least_change_taken_as_resolved": "57%"}, "Tauc gap": {"bar": "missed, with an error in a change of 23%, against a bar of 9% and 39% for predicting no change", "least_change_taken_as_resolved": "26%"}, "mean bond length": {"bar": "missed, with an error in a change of 2.7% among films, against a bar of 2% and 22% for predicting no change", "least_change_taken_as_resolved": "4%"}, "mean coordination number": {"bar": "missed, with an error in a change of 13% (15% among films), against a bar of 10% and 69% for predicting no change", "least_change_taken_as_resolved": "17%"}}}, "atoms_in_the_cell": {"B": 10, "O": 63, "Si": 21, "Zr": 3}, "density_g_per_cm3": 2.227, "youngs_modulus_gpa": 34.729, "mean_coordination": 3.765, "mean_bond_length_angstrom": 1.604, "formation_energy_ev_per_atom": -2.881, "static_dielectric_constant": 4.028, "refractive_index": 1.485, "tauc_gap_ev": 5.967, "bulk_modulus_gpa": 21.132, "shear_modulus_gpa": 14.163, "electronic_dielectric_constant": 2.179, "hse06_gap_between_levels_at_gamma_ev": 5.806, "failures": [], "structure_from_the_learned_potential": {"cubic_cell_side_angstrom": 11.4, "positions_angstrom": {"B": [[8.893, 5.196, 9.841], [3.855, 3.417, 10.028], [9.64, 3.947, 6.614], [2.074, 4.899, 7.732], [8.678, 3.345, 0.26], [0.017, 3.935, 8.373], [6.071, 0.583, 6.027], [8.481, 10.434, 2.032], [7.528, 10.26, 5.23], [0.422, 3.611, 2.209]], "O": [[3.278, 4.674, 7.112], [3.198, 1.887, 3.747], [5.684, 1.294, 0.563], [5.907, 4.551, 7.383], [10.33, 11.037, 11.294], [10.414, 0.395, 6.801], [9.132, 4.242, 10.77], [3.204, 9.486, 3.927], [8.744, 7.331, 0.694], [8.399, 8.688, 10.196], [6.036, 0.551, 7.374], [1.925, 7.34, 4.492], [11.149, 4.46, 3.059], [5.803, 2.288, 3.298], [4.583, 6.765, 8.182], [3.131, 8.781, 6.421], [0.252, 3.908, 9.709], [7.211, 0.195, 5.334], [1.365, 10.309, 10.739], [7.605, 9.776, 1.182], [8.19, 0.297, 2.384], [4.638, 8.762, 1.915], [4.773, 2.439, 9.802], [1.925, 5.925, 8.63], [0.901, 2.404, 2.685], [8.279, 10.869, 8.194], [6.165, 0.047, 9.82], [10.141, 3.896, 7.901], [1.051, 4.043, 7.487], [10.344, 3.574, 5.506], [9.568, 9.765, 2.542], [4.626, 7.376, 5.036], [7.836, 5.122, 8.997], [1.531, 3.778, 4.761], [4.941, 1.011, 5.423], [1.345, 10.653, 6.818], [8.809, 9.845, 5.03], [10.978, 8.409, 10.824], [10.717, 8.112, 4.195], [6.555, 9.336, 5.368], [2.03, 8.755, 8.712], [9.227, 2.044, 0.286], [11.24, 10.591, 4.559], [0.641, 3.995, 0.91], [4.828, 11.294, 3.002], [2.83, 10.551, 1.475], [3.812, 9.195, 10.819], [7.717, 3.553, 1.17], [0.442, 1.734, 11.043], [4.187, 4.665, 9.541], [6.138, 7.904, 0.017], [8.359, 4.379, 6.478], [3.71, 6.852, 11.399], [7.224, 6.748, 6.917], [9.747, 6.285, 9.809], [9.922, 1.241, 9.254], [6.021, 9.401, 8.107], [3.586, 0.346, 10.604], [0.552, 8.169, 6.553], [2.656, 3.221, 10.671], [10.787, 10.2, 8.881], [1.061, 1.3, 5.217], [11.351, 5.891, 5.345]], "Si": [[3.89, 10.042, 2.598], [1.715, 9.126, 7.18], [4.597, 8.122, 0.438], [7.388, 5.241, 7.443], [1.055, 3.233, 10.937], [0.299, 0.04, 5.855], [9.814, 11.36, 8.244], [10.325, 1.201, 10.829], [9.572, 7.613, 10.686], [7.626, 8.471, 0.245], [10.067, 9.59, 4.069], [4.557, 5.109, 8.009], [0.428, 7.405, 5.123], [11.23, 9.966, 10.432], [4.682, 1.288, 3.861], [5.064, 1.004, 10.519], [2.859, 10.483, 11.257], [6.655, 10.85, 8.389], [0.044, 4.434, 4.676], [3.259, 8.177, 4.887], [1.698, 2.293, 4.122]], "Zr": [[3.079, 7.257, 9.49], [7.019, 1.808, 1.853], [5.773, 8.05, 6.619]]}}, "structure_relaxed_by_dft": {"cubic_cell_side_angstrom": 11.386, "positions_angstrom": {"B": [[8.889, 5.18, 9.803], [3.851, 3.394, 10.03], [9.608, 3.926, 6.597], [2.046, 4.906, 7.675], [8.683, 3.348, 0.262], [0.007, 3.915, 8.352], [6.036, 0.586, 6.027], [8.506, 10.431, 2.015], [7.505, 10.273, 5.218], [0.407, 3.617, 2.2]], "O": [[3.255, 4.689, 7.055], [3.175, 1.876, 3.713], [5.751, 1.289, 0.61], [5.88, 4.544, 7.366], [10.312, 11.005, 11.289], [10.402, 0.402, 6.796], [9.115, 4.214, 10.721], [3.202, 9.449, 3.922], [8.752, 7.325, 0.669], [8.43, 8.691, 10.153], [6.011, 0.521, 7.374], [1.908, 7.317, 4.508], [11.115, 4.466, 3.049], [5.79, 2.298, 3.328], [4.546, 6.759, 8.176], [3.127, 8.765, 6.416], [0.268, 3.884, 9.683], [7.169, 0.221, 5.307], [1.373, 10.332, 10.722], [7.634, 9.786, 1.151], [8.207, 0.303, 2.402], [4.657, 8.752, 1.907], [4.811, 2.446, 9.851], [1.892, 5.944, 8.562], [0.874, 2.403, 2.678], [8.265, 10.833, 8.15], [6.21, 0.061, 9.831], [10.111, 3.874, 7.887], [1.033, 4.03, 7.454], [10.315, 3.551, 5.487], [9.601, 9.759, 2.513], [4.621, 7.344, 5.048], [7.819, 5.125, 8.971], [1.523, 3.787, 4.739], [4.896, 1.021, 5.435], [1.357, 10.656, 6.813], [8.778, 9.859, 4.978], [11.0, 8.388, 10.795], [10.686, 8.097, 4.207], [6.536, 9.349, 5.417], [2.04, 8.768, 8.713], [9.221, 2.039, 0.305], [11.234, 10.572, 4.564], [0.641, 3.991, 0.9], [4.825, 11.274, 3.02], [2.826, 10.526, 1.486], [3.787, 9.166, 10.816], [7.749, 3.585, 1.202], [0.435, 1.717, 11.024], [4.133, 4.637, 9.493], [6.152, 7.933, 11.362], [8.333, 4.374, 6.454], [3.747, 6.815, 11.376], [7.197, 6.748, 6.91], [9.754, 6.267, 9.774], [9.875, 1.226, 9.257], [5.987, 9.373, 8.16], [3.639, 0.339, 10.627], [0.544, 8.173, 6.559], [2.659, 3.191, 10.68], [10.782, 10.191, 8.869], [1.052, 1.314, 5.214], [11.321, 5.874, 5.361]], "Si": [[3.895, 10.02, 2.601], [1.717, 9.127, 7.18], [4.616, 8.104, 0.429], [7.361, 5.234, 7.422], [1.056, 3.213, 10.92], [0.301, 0.05, 5.851], [9.792, 11.34, 8.233], [10.301, 1.185, 10.825], [9.588, 7.598, 10.649], [7.646, 8.479, 0.217], [10.057, 9.584, 4.053], [4.522, 5.105, 7.976], [0.409, 7.392, 5.138], [11.229, 9.954, 10.419], [4.66, 1.288, 3.864], [5.116, 1.008, 10.553], [2.865, 10.476, 11.253], [6.647, 10.82, 8.396], [0.025, 4.428, 4.669], [3.253, 8.144, 4.886], [1.684, 2.295, 4.108]], "Zr": [[3.035, 7.237, 9.497], [7.062, 1.848, 1.919], [5.737, 8.046, 6.645]]}}, "run_times": ["melt and quench on the learned potential PET-MAD-S 1.6, 6 runs (97 to 102 atoms): 7,057 to 8,388 s each on 4 vCPUs (AMD EPYC).", "r²SCAN+rVV10 relaxation in VASP, 6 runs (97 to 102 atoms): 224 to 843 s each on 16 vCPUs (AMD EPYC, Intel Xeon).", "r²SCAN response to a field in VASP, 4 runs (97 to 102 atoms): 838 to 1,866 s each on 16 vCPUs (AMD EPYC, Intel Xeon).", "r²SCAN response to a field in VASP (again, by damped steps, as the Born charges had missed their sum rule), 3 runs (97 to 102 atoms): 1,143 to 3,081 s each on 16 vCPUs (AMD EPYC, Intel Xeon).", "r²SCAN+rVV10 force constants in VASP, 4 runs (97 to 102 atoms): 421 to 602 s each on 16 vCPUs (AMD EPYC, Intel Xeon).", "r²SCAN+rVV10 elastic constants in VASP, 6 runs (97 to 102 atoms): 674 to 1,659 s each on 16 vCPUs (AMD EPYC, Intel Xeon).", "HSE06 levels in VASP, 4 runs (97 to 102 atoms): 124 to 231 s each on 16 vCPUs (AMD EPYC, Intel Xeon).", "r²SCAN optical spectrum in VASP, 4 runs (97 to 102 atoms): 427 to 727 s each on 16 vCPUs (AMD EPYC, Intel Xeon)."]}